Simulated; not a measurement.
{"formula": "C17H23Cl2N3O2Zn", "space_group": "P1", "property": "effective masses", "method": {"name": "r²SCAN+rVV10 without spin–orbit coupling or phonons, as the bare bands' conductivity masses, averaged over each edge's carriers at 300 K", "program": "The DFT code and BoltzTraP2 26.3.1"}, "notes": ["A carrier's mass is the harmonic mean over directions.", "The distance to the next band is the least at one k-point, among the states within 0.1 eV of the edge.", "Values are capped at 50 mₑ. A heavier mass is only rough, and the interpolation's noise can make it far too light.", "Coordinates of k are in the reciprocal axes of the conventional cell.", "The remaining notes are on the crystal's structure and ground state.", "In a crystal of molecules, the gap in r²SCAN+rVV10 was typically 35 to 45% narrower than by G₀W₀ in our tests."], "structure": {"cell": {"a": 7.337, "b": 8.311, "c": 8.531, "alpha": 113.54, "beta": 97.68, "gamma": 101.83}, "sites": [["N", "1a", 0, 0, 0], ["N", "1a", 0.1818, 0.7454, 0.882], ["N", "1a", 0.4445, 0.8314, 0.7201], ["H", "1a", 0.0642, 0.5586, 0.4627], ["H", "1a", 0.0383, 0.277, 0.8865], ["H", "1a", 0.1127, 0.179, 0.4364], ["H", "1a", 0.1407, 0.363, 0.1897], ["H", "1a", 0.2576, 0.1487, 0.2825], ["H", "1a", 0.3016, 0.3628, 0.4609], ["H", "1a", 0.2596, 0.777, 0.3887], ["H", "1a", 0.3184, 0.3607, 0.7743], ["H", "1a", 0.3785, 0.7978, 0.2279], ["H", "1a", 0.3918, 0.6219, 0.29], ["H", "1a", 0.4467, 0.1164, 0.6123], ["H", "1a", 0.5405, 0.1308, 0.4376], ["H", "1a", 0.6046, 0.5721, 0.4543], ["H", "1a", 0.6178, 0.9846, 0.1121], ["H", "1a", 0.6934, 0.8815, 0.426], ["H", "1a", 0.6986, 0.1883, 0.6401], ["H", "1a", 0.7268, 0.9639, 0.7389], ["H", "1a", 0.8085, 0.6858, 0.6369], ["H", "1a", 0.7945, 0.0687, 0.3129], ["H", "1a", 0.8198, 0.1728, 0.0239], ["H", "1a", 0.8759, 0.3743, 0.4409], ["H", "1a", 0.8583, 0.467, 0.2877], ["H", "1a", 0.8522, 0.505, 1.004], ["Zn", "1a", 0.2451, 0.9847, 0.8477], ["C", "1a", 0.0343, 0.7036, 0.9485], ["C", "1a", 0.0546, 0.2974, 0.2548], ["C", "1a", 0.0789, 0.4108, 0.8888], ["C", "1a", 0.1878, 0.2431, 0.3645], ["C", "1a", 0.2356, 0.4556, 0.8235], ["C", "1a", 0.2805, 0.6246, 0.8205], ["C", "1a", 0.3887, 0.7644, 0.34], ["C", "1a", 0.4304, 0.6869, 0.7432], ["C", "1a", 0.5638, 0.0945, 0.5469], ["C", "1a", 0.5684, 0.896, 0.482], ["C", "1a", 0.6078, 0.851, 0.6385], ["C", "1a", 0.6568, 0.6688, 0.5936], ["C", "1a", 0.7691, 0.0124, 0.1702], ["C", "1a", 0.9042, 0.1287, 0.1065], ["C", "1a", 0.9576, 0.4316, 0.3674], ["C", "1a", 0.9475, 0.8533, 0.0181], ["C", "1a", 0.9755, 0.5355, 0.9528], ["O", "1a", 0.5518, 0.5879, 0.6916], ["O", "1a", 0.8168, 0.8383, 0.1098], ["Cl", "1a", 0.0627, 0.9698, 0.6077], ["Cl", "1a", 0.4638, 0.246, 0.0389]], "relaxed_in": "r²SCAN+rVV10", "starting_structure": "a measured one from the Crystallography Open Database"}, "values": {"electron_mass_mₑ": 6.5, "electron_masses_by_direction_mₑ": {"along a": 2.7, "at 14° from b": 13, "at 7° from the normal to the ab plane": "over 50"}, "electron_density_of_states_mass_mₑ": 6.3, "effective_density_of_conduction_states_at_300_K_per_cm3": 4e+20, "conduction_bottom_at": "Γ", "distance_to_the_next_conduction_band_eV": 0.37, "hole_mass_mₑ": 5.8, "hole_masses_by_direction_mₑ": {"at 4° from a": 2.3, "at 16° from b": 13, "at 3° from the normal to the ab plane": "over 50"}, "hole_density_of_states_mass_mₑ": 6.5, "effective_density_of_valence_states_at_300_K_per_cm3": 4.1e+20, "valence_top_at": "zone-boundary point k = (0.5, 0, −0.5)", "distance_to_the_next_valence_band_eV": 0.1}, "ground_state": {"method": "r²SCAN+rVV10", "program": "dft", "energy_above_hull_meV_per_atom": 170, "magnetic_order": "none"}, "notes_on_the_results": {"notes": ["Electrons, whose edge lies at Γ: 2.73 mₑ along a, 12.7 at 14° from b and 71 at 7° from the normal to the ab plane, with a harmonic mean of 6.53. Their density-of-states mass, with all bands and valleys, is 6.31 mₑ. At the edge's own wavevector, the next band lies 0.51 eV higher. Among the states within 0.1 eV of the edge, that vertical distance falls to about 0.37 eV.", "Holes, whose edge lies at the zone-boundary point k = (0.5, 0, −0.5): 2.31 mₑ at 4° from a, 13.1 at 16° from b and 95 at 3° from the normal to the ab plane, with a harmonic mean of 5.78. Their density-of-states mass, with all bands and valleys, is 6.49 mₑ. At the edge's own wavevector, the next band lies 0.17 eV lower. Among the states within 0.1 eV of the edge, that vertical distance falls to about 0.10 eV.", "The remaining notes are on the crystal's structure and ground state.", "Its volume ends 6% smaller than in the measured structure from which it began. The calculation leaves out thermal and zero-point expansion."], "on_the_method": {"known_error": "We have no test on crystals of molecules or on bands as narrow as its electrons' and holes', whose masses depend strongly on the functional, and whose real carriers often hop as small polarons."}}, "run_times": {"this_property": ["r²SCAN+rVV10 single point with band energies, 4 runs (48 atoms, 3×3×3 k-mesh): from 41 s (bands at 71 k-points) to 61 s (bands at 320 k-points) on 16 vCPUs (AMD EPYC), summing to 3.5 min.", "BoltzTraP2, band interpolation and Boltzmann transport (48 atoms, 8 bands, 324 irreducible k-points): 4 s on 4 vCPUs (AMD EPYC).", "Together these used 56 vCPU-minutes."]}}